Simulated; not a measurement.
{"formula": "AcRhF7", "space_group": "P2_1", "property": "refractive index and optical absorption", "method": {"name": "r²SCAN by independent particles, moved to HSE06's gap, without excitons, local fields, phonons or spin–orbit coupling", "program": "dft", "known_error": "We have no test on magnets, and in our tests on 54 other crystals with direct gaps over 1.2 eV, it missed the refractive index measured below the gap by 3% on average."}, "notes": ["Spin–orbit coupling, which is left out, may change the gap and this spectrum.", "The onsets share the error of HSE06's gap. In our one test on a magnet of a 4d or 5d metal HSE06's gap was about 2 eV wider than the measured one, and in 44 magnetic insulators of 3d metals it missed by 0.7 eV on average.", "The remaining notes are on the crystal's structure and ground state.", "The magnetic orders were compared without spin–orbit coupling, which is strong on Rh, and can change which is lowest.", "r²SCAN can choose the wrong magnetic order, or give one to a crystal that really has none."], "caution": "Some of these results are doubtful; see the notes after them.", "structure": {"cell": {"a": 6.766, "b": 5.133, "c": 8.435, "beta": 102.51}, "sites": [["Rh", "2a", 0.1985, 0, 0.2843], ["Ac", "2a", 0.3319, 1.008, 0.8187], ["F", "2a", -0.0215, 0.2135, 0.721], ["F", "2a", 0.0338, 0.7118, 0.732], ["F", "2a", 0.1584, -0.0114, 0.0484], ["F", "2a", 0.2378, 1.0094, 0.5196], ["F", "2a", 0.3736, 0.2879, 0.2852], ["F", "2a", 0.398, 0.5055, 0.9297], ["F", "2a", 0.428, 0.7836, 0.3064]], "relaxed_in": "r²SCAN", "starting_structure": "a guess, made by putting other elements into another crystal's structure, and relaxing or resizing it with learned potentials"}, "values": {"refractive_index_at_long_wavelengths": 1.64, "electronic_permittivity": 2.7, "refractive_index_at_589_nm": 1.68, "refractive_index_at_589_nm_by_polarisation": {"nearly perpendicular to the ab plane": 1.63, "at 15° from b": 1.7, "at 15° from a": 1.71}, "birefringence_at_long_wavelengths": 0.06, "birefringence_at_589_nm": 0.072, "abbe_number": null, "onset_of_direct_absorption_at_1_per_μm_eV": 2.52, "onset_above_band_gap_eV": 0.18, "onset_of_direct_absorption_at_10_per_μm_eV": 3.47, "direct_absorption_at_589_nm_per_μm": 0, "efficiency_of_an_ideal_solar_cell_0.5_μm_thick_by_direct_absorption_percent": 5.2}, "ground_state": {"method": "r²SCAN", "program": "dft", "energy_above_hull_meV_per_atom": 0, "magnetic_order": "antiferromagnetic"}, "notes_on_the_results": {"notes": ["Every transition is moved up by 1.81 eV, which makes the least direct gap 2.34 eV, as in HSE06. That is also its band gap.", "The transition across r²SCAN's least direct gap is forbidden or nearly so: its Kane energy 2|p|²/m is under 0.01 eV. No transition at that point up to 3.0 eV higher has a mean Kane energy of 1 eV.", "Some polarisation reaches 1 per μm at 2.43 eV, and each has done so by 2.82 eV. But they don't all reach it at once until 4.64 eV.", "Up to 9 eV, the mean ε₂, smoothed by 0.1 eV, has peaks of 0.55 at 3.5 eV, 1.5 at 5.0 eV, 0.89 at 5.9 eV and 2.5 at 7.6 eV.", "The mean index rises by 0.0110 from 656 to 486 nm, for an Abbe number of 62.1, which doesn't count, since the crystal absorbs at or near those wavelengths.", "Sunlight (AM1.5G) offers 8.4 mA/cm² above the band gap of 2.34 eV, of which a film 500 nm thick on a mirror, with no reflection at its front, absorbs 2.8. With only the radiative loss of a perfect absorber with that gap, a film's efficiency would be 5.2%. That is as uncertain as the absorption near the edge.", "The shift exceeds the gap that it corrects, so the strength of the absorption near the edge is uncertain. Where that absorption is strong, the index is uncertain too, even at long wavelengths. In a magnet one shift for all transitions is crude, and those within an ion's own shell, which colour many such crystals, are missing.", "The remaining notes are on the crystal's structure and ground state.", "The crystal's relaxation moved far from the starting structure.", "Without a U, the gap in r²SCAN of a compound with moments on an open d shell can be several times too narrow."]}, "run_times": {"this_property": ["HSE06 single point with band energies (36 atoms, 8 k-points, bands at 3 k-points, spin-polarised): 2.3 min on 32 vCPUs (Intel Xeon).", "r²SCAN single point with independent-particle optics, 2 runs (36 atoms, 72 k-points, spin-polarised): 11 min (1 k-point for the optics, 116 empty bands) and 3.0 h (185 empty bands, k·p interpolation between the k-points) on 16 vCPUs (Intel Xeon).", "Together these used 53 vCPU-hours."]}}